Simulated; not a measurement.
{"formula": "HfPtZn2", "space_group": "Cmcm", "property": "relaxed structure and formation energy", "method": {"name": "r²SCAN", "program": "dft", "known_error": "On alloys and other crystals with few anions or none in our tests, it missed measured formation enthalpies by 0.05 eV per atom and volumes by 1.5% on average. Its competing phases and elements may have used any of our builds. Put on one zero, their energies agreed within 0.13 meV per atom in nine of ten, but about one magnetic run in fifty ended in another state."}, "notes": ["The values with spin–orbit coupling rest on a further run, with no atom moved. All the others leave it out.", "The hull is built from a list of measured and predicted phases of these elements, in the same method. Most of those were relaxed by a learned potential and then loosely by DFT, which in a few left the potential's cell as it was.", "In our tests the cohesive energies of 22 transition metals missed by 0.4 eV per atom on average, and a compound carries its elements' errors in proportion.", "The states at the Fermi level are averaged over about 0.1 eV.", "The formation energy is relative to hcp Hf, fcc Pt and hcp Zn."], "values": {"formation_energy_eV_per_atom": -0.588, "energy_above_hull_meV_per_atom": 106, "cohesive_energy_eV_per_atom": 4.33, "band_gap_eV": 0.0, "states_at_fermi_level_per_eV_per_atom": 0.52, "unenhanced_sommerfeld_coefficient_mJ_per_K2_per_mol_of_atoms": 1.23, "density_g_per_cm3": 12.82, "volume_Å3_per_atom": 16.33, "magnetic_order": "none", "formation_energy_with_spin_orbit_eV_per_atom": -0.585, "band_gap_with_spin_orbit_eV": 0.0, "states_at_fermi_level_with_spin_orbit_per_eV_per_atom": 0.5, "dimensions_of_bonding": 3, "is_polar": false, "nearest_neighbours_Å": {"Zn–Zn": 2.44, "Pt–Zn": 2.54, "Hf–Pt": 2.75}, "neighbours": {"Hf": "3 Pt (1 at 2.75 and 2 at 2.85 Å), 10 Zn (4 at 2.96, 2 at 3.01 and 4 at 3.14 Å) and 2 Hf at 3.65 Å [2 more Pt at 3.53 Å]", "Pt": "6 Zn (2 at 2.54 and 4 at 2.61 Å) and 3 Hf (1 at 2.75 and 2 at 2.85 Å)", "Zn": "2 Zn at 2.44 and 2.56 Å, 3 Pt (1 at 2.54 and 2 at 2.61 Å) and 5 Hf (2 at 2.96, 1 at 3.01 and 2 at 3.14 Å)"}, "shortest_distances_of_other_pairs_Å": {"Pt–Pt": 4.0}, "lowest_mixture_of_other_formulas": [{"formula": "HfPtZn", "space_group": "Cmcm", "share_of_atoms": 0.689, "formation_energy_eV_per_atom": -0.908, "structure_is_by_analogy": true}, {"formula": "Hf5Zn39", "space_group": "C2/m", "share_of_atoms": 0.179, "formation_energy_eV_per_atom": -0.155, "structure_is_by_analogy": true}, {"formula": "Pt2Zn11", "space_group": "I-43m", "share_of_atoms": 0.132, "formation_energy_eV_per_atom": -0.306, "structure_is_by_analogy": true}], "energy_above_that_mixture_meV_per_atom": 106}, "structure": {"cell": {"a": 4.234, "b": 9.309, "c": 6.632}, "sites": [["Hf", "4c", 0, 0.0826, 0.25], ["Pt", "4c", 0, 0.7876, 0.25], ["Zn", "8f", 0, 0.3751, 0.0568]], "relaxed_in": "r²SCAN", "before_relaxation": {"source": "a guess, made by putting other elements into a known structure and scaling its cell", "space_group": "Cmcm", "cell": {"a": 3.996, "b": 9.185, "c": 7.228}, "sites": [["Hf", "4c", 0, 0.0653, 0.25], ["Pt", "4c", 0, 0.783, 0.25], ["Zn", "8f", 0, 0.3512, 0.0528]]}}, "notes_on_the_results": {"notes": ["DFT reaches this structure both by itself and after a learned potential has taken the relaxation's first steps. No distortion of lower symmetry was looked for, except any that an order of spins or orbitals brings, so the crystal may be unstable against one.", "Another structure of this formula, one from OQMD in space group Cmcm too but with its atoms arranged differently, lies 87 meV per atom below the crystal. That structure has a formation energy of −0.674 eV per atom and 16.2 Å³ per atom, and is listed with 8 atoms in its primitive cell. On its own mesh of k-points, that structure's gap is zero in r²SCAN.", "No lower state came from starting with parallel or opposed spins."]}, "run_times": {"relaxation_and_ground_state": ["The learned potential PET-MAD, first guess at the structure, which DFT may not use (8 atoms): 11 s on 4 vCPUs (Intel Xeon).", "r²SCAN single point, 9 runs (8 atoms): from 8 s (240 k-points, light settings) to 24 s (240 k-points, spin-polarised, light settings) on 4 vCPUs, summing to 2.1 min.", "r²SCAN single point, 4 runs (16 atoms, spin-polarised, light settings): from 12 s (120 k-points) to 28 s (144 k-points) on 16 vCPUs, summing to 69 s.", "r²SCAN relaxation, 2 runs (8 atoms): 13 s (288 k-points, 7 steps) and 13 s (800 k-points, 4 steps) on 16 vCPUs (AMD EPYC).", "r²SCAN relaxation, 2 runs (8 atoms, 120 k-points): 6 s (2 steps) and 16 s (6 steps) on 4 vCPUs.", "r²SCAN single point with band energies (8 atoms, 400 k-points, bands at 286 k-points): 11 s on 16 vCPUs (AMD EPYC).", "r²SCAN single point with density of states (8 atoms, 245 k-points, 1,960-point k-mesh for the density of states): 9 s on 16 vCPUs (AMD EPYC).", "r²SCAN+SOC single point with density of states (8 atoms, 245 k-points, 1,960-point k-mesh for the density of states): 35 s on 16 vCPUs (Intel Xeon).", "Together these used 51 vCPU-minutes."]}}